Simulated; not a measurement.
{"series": "Knocking atoms off bare amorphous HfO₂, then modified (O replaced by 2 F: 12 in the cell, or 10.0 per nm²), along the normal", "what_changes": "the kicked atoms", "about": "These values are gathered from the members' own records, and the series may have further members that aren't given here. A pair of members is compared in the methods that have both. The methods disagree on it if two put it in opposite orders, each by more than any stated margin, and it's otherwise too close to tell if one is within that margin. Signs are counted likewise. A percentage is null where the mean size is within the margin. Agreement between methods doesn't show that they're right.", "quantities": [{"quantity": "the least kick that takes it off, in eV", "methods_and_checks": ["Molecular dynamics in r²SCAN in VASP, on few k-points, with each threshold found to within 3%. Where surfaces are compared, each has one site, chosen for its few bonds to the host, and beside a foreign atom if any is. It needn't be the easiest site. A group's atoms all get the same velocity, and the threshold for a recoil of just one of them could be quite different. A sample was searched again in other functionals. Three thresholds in r²SCAN were checked against electron-beam damage. A threshold's largest part is the energy to free an atom, which was checked by 24 elements' cohesive energies, without zero-point or spin–orbit terms. In r²SCAN those are a mean of 0.36 eV (6%) off, and the differences between elements 0.51 eV (25%), of which 94% have the right sign. The three thresholds meet the marks that were set beforehand, and those differences miss theirs, of 20%. Neither check has a surface of this sort, so it's unchecked."], "members": [{"member": "HfF from atom 66, with 8 bonds to F, Hf and O", "note": "HfF₂O leaves. It probably has to squeeze past another atom. Its own record lists doubts.", "r²SCAN": 21.0}, {"member": "HfF from atom 69, with 7 bonds to F and O", "note": "Hf₂F₈ leaves. After a weaker kick it comes back while moving fast sideways, and might then bounce off. Its own record lists doubts.", "r²SCAN": 8.69}, {"member": "HfF from atom 91, with 6 bonds to F, Hf and O", "note": "HfF₃O leaves. It probably has to squeeze past another atom. Its own record lists doubts.", "r²SCAN": 18.1}]}, {"quantity": "the frozen removal energy, in eV", "methods_and_checks": ["In VASP, on few k-points. The energy to take the kicked atoms far away with every atom frozen, theirs and the slab's, as single points on the r²SCAN structure. The slab and the free atoms are each neutral, and each the lowest that a few starting spins led to. The other methods start from r²SCAN's electronic states, and only rVV10 has long-range dispersion. Nothing relaxes, so it's more than a desorption energy. It can't be measured."], "members": [{"member": "HfF from atom 66, with 8 bonds to F, Hf and O", "note": "Its own record lists doubts.", "r²SCAN": 20.77, "r²SCAN+rVV10": 21.21, "PBEsol": 20.43, "RPBE": 17.64, "HSE06": 20.78}, {"member": "HfF from atom 69, with 7 bonds to F and O", "note": "Its own record lists doubts.", "r²SCAN": 22.29, "r²SCAN+rVV10": 22.62, "PBEsol": 21.45, "RPBE": 19.41, "HSE06": 22.66}, {"member": "HfF from atom 91, with 6 bonds to F, Hf and O", "note": "Its own record lists doubts.", "r²SCAN": 20.65, "r²SCAN+rVV10": 21.05, "PBEsol": 20.45, "RPBE": 17.94, "HSE06": 20.4}], "agreement": {"margin": 0.1, "all methods": {"on_each_member's_sign": {"agree": 3, "disagree": 0}, "on_each_pair's_order": {"agree": 2, "disagree": 1}}, "r²SCAN+rVV10 against r²SCAN": {"on_each_member's_sign": {"agree": 3, "disagree": 0}, "on_each_pair's_order": {"agree": 3, "disagree": 0}, "mean_difference": 0.39, "mean_absolute_difference_as_percent_of_the_mean_size": 1.8, "mean_absolute_difference_in_changes_between_members_as_percent_of_their_mean_size": 6.7}, "PBEsol against r²SCAN": {"on_each_member's_sign": {"agree": 3, "disagree": 0}, "on_each_pair's_order": {"agree": 2, "disagree": 0, "too_close_to_tell": 1}, "mean_difference": -0.46, "mean_absolute_difference_as_percent_of_the_mean_size": 2.2, "mean_absolute_difference_in_changes_between_members_as_percent_of_their_mean_size": 39.0}, "RPBE against r²SCAN": {"on_each_member's_sign": {"agree": 3, "disagree": 0}, "on_each_pair's_order": {"agree": 2, "disagree": 1}, "mean_difference": -2.91, "mean_absolute_difference_as_percent_of_the_mean_size": 13.7, "mean_absolute_difference_in_changes_between_members_as_percent_of_their_mean_size": 25.6}, "HSE06 against r²SCAN": {"on_each_member's_sign": {"agree": 3, "disagree": 0}, "on_each_pair's_order": {"agree": 3, "disagree": 0}, "mean_difference": 0.0433, "mean_absolute_difference_as_percent_of_the_mean_size": 1.0, "mean_absolute_difference_in_changes_between_members_as_percent_of_their_mean_size": 37.8}}}]}